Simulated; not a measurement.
{"property": "XPS core-level shifts at a defect", "host": "wurtzite GaN", "formula": "GaN", "space_group": "P6_3mc", "defect": "Ge on a site of Ga next to a vacancy of Ga", "symbol": "Ge_Ga–v_Ga(-2)", "charge": -2, "series": ["Core-level shifts of Ge in wurtzite GaN", "Core-level shifts of the host's atoms around a guest on a site of Ga next to a vacancy of Ga in wurtzite GaN"], "method": "Every value is calculated by DFT, and not measured, in the plane-wave PAW program VASP 6.6.1. The cell has 156 sites, on a lattice from r²SCAN in our DFT code, with one mean-value k-point, a cutoff of 410 eV, a finer grid for the density than usual and the PAW files Ga_d_GW, Ge_d_GW and N. The start is the lowest state of this charge in an earlier search of many sites, shapes and spins, in r²SCAN and HSE06. Its relaxation is in the meta-GGA r²SCAN, as a closed shell. That state's bonds, charges and core levels are used to choose at most three atoms, within 5.5 Å of the defect. On that structure, r²SCAN, the screened hybrid HSE06 and the GGA PBEsol give each one's binding energy as the difference of two total energies (ΔSCF), without and with a whole core hole. Its electron leaves the cell, the valence electrons relax, and the atoms and the other core electrons are held. The hole has no spin, and there is no spin–orbit coupling. Such an energy holds a constant of the PAW file, so only its shift is given, from a reference in the same supercell. Our own code aligns each cell with the perfect one by its far atoms' core levels, and takes out the potential of a charged defect's images, as Kumagai and Oba's point charges (Phys. Rev. B 89, 195205) in the crystal's calculated static permittivity. Bader charges are from critic2, with the smooth valence density summed in the whole density's basins, so they can differ from all-electron ones. The warm-ups start from neutral atoms' density, which in a charged cell draws a harmless warning from VASP's mixer (BRMIX).", "definitions": "A positive shift is to a higher binding energy. It's that between two peaks of one sample, with one Fermi level, in the limit of few defects. A defect that moves the Fermi level also moves all the peaks together, which isn't counted. A charged defect's own potential is counted, with no screening by free carriers or by a nearby defect of the other sign. The initial-state part is from the Kohn–Sham core level in the ground state, and the screening part is the rest, which is negative where the electrons screen the hole better than at the reference. The final state is the one that an SCF with a closed shell reached, and there are no satellites, widths or intensities. Few atoms lie beside a dilute defect, so a shift doesn't show that its peak could be seen. A small v is a vacancy.", "lab_check": "This method missed its lab check, whose mark was a mean miss of 25%. On 36 shifts of a host's atom with one or two known bonds changed, r²SCAN's mean miss was 0.63 eV, or 56% of the measured shifts' mean size (59% in HSE06 and 52% in PBEsol). Of the 34 that were measured at 0.3 eV or more, it gave 33 the right sign and 1 almost no shift, but it gave the smaller shift of Si–H in silicon the wrong sign. All are lines of O, C, Si, Ge or As, so no metal's line was checked, and none was measured at a lone defect in a bulk crystal. They are of the same bond at a surface, at an interface or in a film, where its strain, screening and charge differ. Our shift was too large in 13 of the 14 where our defect was charged (mostly O–H), and too small in 15 of the 22 where it was neutral. On 6 shifts between two forms of a guest, mostly in heavily doped or implanted samples, r²SCAN's mean miss was 2.55 eV (89%), with every sign right. Most of that miss is from two shifts in SiO₂ between forms of opposite charge, which it made about 2.5 times too large.", "known_error": "In our tests in r²SCAN, a cell about twice as large moved 35 shifts at 16 charged defects by a mean 0.02 eV (1.5% of their mean size) and at most 0.08, and 12 shifts at 6 neutral ones by a mean 0.04 eV (6%) and at most 0.15, at a deep defect in silicon. A cutoff of 600 eV with harder PAW files for the light elements moved 20 shifts by a mean 0.01 eV (0.7%). Like atoms' core levels in the perfect cells differ by up to 0.04 eV, and mostly by under 0.01, so a shift of under 0.1 eV means little. Searching 61 defects again, with three times the random moves, found a lower state at 7 of their 183 stable charges (4%).", "lines": [{"line": "Ge 2p", "atom": "Ge1", "which": "the defect's own Ge", "neighbours_in_r²SCAN": "4 N at 1.79 to 1.91 Å", "Bader_charge_in_r²SCAN_e": 2.02, "against": "the line of Ge_Ga(+1) in the same crystal", "shift_eV": {"r²SCAN": -1.45, "HSE06": -1.47, "PBEsol": -1.42}, "agreement_between_methods": "The three methods agree on the sign. They span 0.05 eV, or 3% of their mean size.", "parts_in_r²SCAN_eV": {"initial_state": -1.46, "screening": 0.01}, "alignment_and_images_included_in_r²SCAN_eV": -1.07, "reference_sites_in_r²SCAN": [{"neighbours": "4 N at 1.88 to 1.89 Å", "Bader_charge_e": 2.03}]}, {"line": "N 1s", "atom": "N2", "which": "the N whose bonds the defect changes most, or one of several such, which is on or near a site of its own, 1.8 Å from the nearest part of the defect", "neighbours_in_r²SCAN": "1 Ge at 1.79 Å and 2 Ga at 1.88 Å", "Bader_charge_in_r²SCAN_e": -1.58, "against": "the line of N in the perfect crystal", "shift_eV": {"r²SCAN": -1.4, "HSE06": -1.45, "PBEsol": -1.39}, "agreement_between_methods": "The three methods agree on the sign. They span 0.06 eV, or 4% of their mean size.", "parts_in_r²SCAN_eV": {"initial_state": -1.52, "screening": 0.12}, "alignment_and_images_included_in_r²SCAN_eV": -0.75, "reference_sites_in_r²SCAN": [{"neighbours": "4 Ga at 1.95 Å", "Bader_charge_e": -1.61}]}, {"line": "N 1s", "atom": "N7", "which": "of the N at and around the defect, the one with the largest initial-state shift, which is on or near a site of its own, 2.1 Å from the nearest part of the defect", "neighbours_in_r²SCAN": "3 Ga at 1.84 to 1.85 Å", "Bader_charge_in_r²SCAN_e": -1.58, "against": "the line of N in the perfect crystal", "shift_eV": {"r²SCAN": -2.16, "HSE06": -2.24, "PBEsol": -2.1}, "agreement_between_methods": "The three methods agree on the sign. They span 0.14 eV, or 6% of their mean size.", "parts_in_r²SCAN_eV": {"initial_state": -2.21, "screening": 0.05}, "alignment_and_images_included_in_r²SCAN_eV": -0.73, "reference_sites_in_r²SCAN": [{"neighbours": "4 Ga at 1.95 Å", "Bader_charge_e": -1.61}]}], "structure_in_r²SCAN": {"shape": "One Ge lies on a 4-fold site of Ga, with 4 N at 1.79 to 1.91 Å. A 4-fold site of Ga is empty, 3.15 Å from the Ge.", "largest_force_eV_per_Å": 0.02, "triplet_above_the_closed_shell_at_this_structure_and_k_point_eV": 2.33, "nearest_and_most_shifted_atoms": {"columns": "atom, x, y and z (Å from the defect's middle), Bader charge (e), and initial-state shift (eV; Ga 2p, Ge 2p and N 1s) from its own site in the perfect crystal, or for one of the defect's own atoms from its reference", "rows": ["Ge1 0.800 0.461 -1.274 +2.02 -1.46", "N2 0.971 0.559 0.506 -1.58 -1.52", "N3 -0.734 -0.424 -1.947 -1.60 -0.24", "N4 2.339 -0.439 -1.963 -1.62 -0.10", "N5 0.790 2.246 -1.963 -1.62 -0.10", "N6 -0.795 -2.453 0.593 -1.58 -2.20", "N7 -2.528 0.538 0.592 -1.58 -2.21", "N8 -0.794 -0.457 3.407 -1.58 -2.21", "Ga9 0.778 2.268 1.264 +1.63 -0.83", "Ga10 2.355 -0.461 1.264 +1.63 -0.83", "Ga11 -2.388 0.465 -1.246 +1.60 -0.95", "Ga12 -2.358 0.438 3.823 +1.62 -1.09", "Ga13 -0.798 -2.259 3.825 +1.62 -1.09", "Ga14 -0.788 -2.301 -1.246 +1.60 -0.95", "Ga15 -2.359 -3.175 1.268 +1.61 -1.11", "Ga16 0.760 0.439 3.842 +1.61 -1.08", "Ga17 0.757 -3.190 1.274 +1.61 -1.09", "Ga18 -3.941 -0.447 1.267 +1.61 -1.11", "Ga19 -2.389 2.251 1.268 +1.61 -1.09"]}, "references": {"Ge_Ga(+1)": "One Ge lies on a 4-fold site of Ga, with 4 N at 1.88 to 1.89 Å."}, "primitive_cell_Å": ["3.1839 0.0000 0.0000", "-1.5920 2.7574 0.0000", "0.0000 0.0000 5.1846"], "supercell_matrix": [[3, -1, 1], [-2, -3, 2], [1, -2, -2]], "nearest_image_Å": 12.6}, "run_times": ["r²SCAN relaxation in VASP, with core levels and a triplet's single point, 2 runs (155 to 156 atoms): 1,156 to 1,719 s each on 16 vCPUs (AMD EPYC).", "r²SCAN relaxation of the perfect cell in VASP, with core levels (156 atoms): 701 s on 16 vCPUs (AMD EPYC).", "r²SCAN single point in VASP, and its Bader charges in critic2, 3 runs (155 to 156 atoms): 605 to 809 s each on 16 vCPUs (AMD EPYC).", "r²SCAN single points without a core hole and with each, in VASP, from a semilocal warm-up, 3 runs (155 to 156 atoms): 970 to 2,028 s each on 16 vCPUs (AMD EPYC).", "HSE06 single point without a core hole, in VASP, from a semilocal warm-up, 3 runs (155 to 156 atoms): 2,780 to 3,015 s each on 16 vCPUs (AMD EPYC).", "HSE06 single point with a core hole, in VASP, from a semilocal warm-up, 5 runs (155 to 156 atoms): 1,786 to 3,559 s each on 16 vCPUs (AMD EPYC, Intel Xeon).", "PBEsol single points without a core hole and with each, in VASP, from a semilocal warm-up, 3 runs (155 to 156 atoms): 486 to 867 s each on 16 vCPUs (AMD EPYC).", "PBEsol single point without a core hole, in VASP, from a semilocal warm-up (156 atoms): 181 s on 16 vCPUs (Intel Xeon)."]}